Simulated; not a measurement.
{"series": "cyclo[CH2CHCHCH2CHCHCHCH]* + O* → cyclo[CH2CHCHCHCHCHCHCH]* + OH*, on the clean faces of conductors", "what_changes": "the face", "about": "These values are gathered from the members' own records, and the series may have further members that aren't given here. A pair of members is compared in the methods that have both. The methods disagree on it if two put it in opposite orders, each by more than any stated margin, and it's otherwise too close to tell if one is within that margin. Signs are counted likewise. A percentage is null where the mean size is within the margin. Agreement between methods doesn't show that they're right.", "quantities": [{"quantity": "the reaction's energy, in eV", "methods_and_checks": ["Plane-wave PAW DFT. rev-vdW-DF2 made the structures and vibrations, from starts that learned potentials proposed, and r²SCAN+rVV10, optB88-vdW and RPBE are single points on those structures. optB88-vdW is close kin to rev-vdW-DF2, so their agreement shows little, and RPBE has no dispersion, so it binds large fragments too weakly. A star marks what is adsorbed. Each fragment is alone in its cell on a clean face, where a film that grows is crowded and rough. Energies are electronic, with no zero-point energy unless they say so. Against 9 binding energies of H, O and small molecules on Ru, Rh and Ir, derived from measurements, the mean absolute error was 0.33 eV (29% of the mean size) in rev-vdW-DF2, 0.49 (43%) in r²SCAN+rVV10, 0.33 (29%) in optB88-vdW and 0.29 (25%) in RPBE. In rev-vdW-DF2, all of them were too strong. RPBE's error is mostly that of NH₃ and two alkanes, which it binds too weakly or not at all. In rev-vdW-DF2, 7 differences between them of over 0.2 eV (0.61 on average) were 25% off, and 100% had the right sign. So rev-vdW-DF2 missed our pass mark (0.2 eV and 25%, with differences under 50% off and 85% right in sign). Trends between faces are barely tested. No measured case had a halogen, a precursor or a large ligand, or was on Mo or a compound."], "members": [{"member": "Cu(111)", "rev-vdW-DF2": -0.73, "r²SCAN+rVV10": -0.84, "optB88-vdW": -0.7, "RPBE": -0.59}, {"member": "Rh(100)", "rev-vdW-DF2": -0.51, "r²SCAN+rVV10": -0.54, "optB88-vdW": -0.52, "RPBE": -0.61}], "agreement": {"margin": 0.05, "all methods but RPBE": {"on_each_member's_sign": {"agree": 2, "disagree": 0}, "on_each_pair's_order": {"agree": 1, "disagree": 0}}, "all methods": {"on_each_member's_sign": {"agree": 2, "disagree": 0}, "on_each_pair's_order": {"agree": 0, "disagree": 0, "too_close_to_tell": 1}}, "r²SCAN+rVV10 against rev-vdW-DF2": {"on_each_member's_sign": {"agree": 2, "disagree": 0}, "on_each_pair's_order": {"agree": 1, "disagree": 0}, "mean_difference": -0.07, "mean_absolute_difference_as_percent_of_the_mean_size": 11.3, "mean_absolute_difference_in_changes_between_members_as_percent_of_their_mean_size": 36.4}, "optB88-vdW against rev-vdW-DF2": {"on_each_member's_sign": {"agree": 2, "disagree": 0}, "on_each_pair's_order": {"agree": 1, "disagree": 0}, "mean_difference": 0.01, "mean_absolute_difference_as_percent_of_the_mean_size": 3.2, "mean_absolute_difference_in_changes_between_members_as_percent_of_their_mean_size": 18.2}, "RPBE against rev-vdW-DF2": {"on_each_member's_sign": {"agree": 2, "disagree": 0}, "on_each_pair's_order": {"agree": 0, "disagree": 0, "too_close_to_tell": 1}, "mean_difference": 0.02, "mean_absolute_difference_as_percent_of_the_mean_size": 19.4, "mean_absolute_difference_in_changes_between_members_as_percent_of_their_mean_size": 109.1}}}, {"quantity": "the barrier, as the rise from the reactants to the highest of them, the top and the products, in eV", "methods_and_checks": ["Plane-wave PAW DFT. rev-vdW-DF2 made the structures and vibrations, from starts that learned potentials proposed, and r²SCAN+rVV10, optB88-vdW and RPBE are single points on those structures. optB88-vdW is close kin to rev-vdW-DF2, so their agreement shows little, and RPBE has no dispersion, so it binds large fragments too weakly. A star marks what is adsorbed. Each fragment is alone in its cell on a clean face, where a film that grows is crowded and rough. Energies are electronic, with no zero-point energy unless they say so. Against 15 barriers of small molecules on Ru, Rh, Ir and NiAl, derived from measurements (three are those of functionals that match molecular beams, one of them RPBE), the mean absolute error was 0.41 eV (46% of the mean size) in rev-vdW-DF2, 0.50 (55%) in r²SCAN+rVV10, 0.35 (39%) in optB88-vdW and 0.16 (18%) in RPBE. On average rev-vdW-DF2 put the 7 from the gas 0.56 eV (77%) too low, the 5 splittings on the surface 0.29 eV (31%) too low and the 3 recombinations 0.28 eV (22%) too high. In rev-vdW-DF2, 29 differences between them of over 0.2 eV (0.87 on average) were 58% off, and 86% had the right sign. So rev-vdW-DF2 missed our pass mark (0.2 eV and 25%, with differences under 50% off and 85% right in sign). RPBE met it. Trends between faces are barely tested. No measured case had a halogen, a precursor or a large ligand, or was on Mo or a silicide."], "members": [{"member": "Cu(111)", "rev-vdW-DF2": 0.33, "r²SCAN+rVV10": 0.47, "optB88-vdW": 0.28, "RPBE": 0.21}, {"member": "Rh(100)", "rev-vdW-DF2": 1.09, "r²SCAN+rVV10": 1.19, "optB88-vdW": 1.12, "RPBE": 1.14}], "agreement": {"margin": 0.05, "all methods but RPBE": {"on_each_member's_sign": {"agree": 2, "disagree": 0}, "on_each_pair's_order": {"agree": 1, "disagree": 0}}, "all methods": {"on_each_member's_sign": {"agree": 2, "disagree": 0}, "on_each_pair's_order": {"agree": 1, "disagree": 0}}, "r²SCAN+rVV10 against rev-vdW-DF2": {"on_each_member's_sign": {"agree": 2, "disagree": 0}, "on_each_pair's_order": {"agree": 1, "disagree": 0}, "mean_difference": 0.12, "mean_absolute_difference_as_percent_of_the_mean_size": 16.9, "mean_absolute_difference_in_changes_between_members_as_percent_of_their_mean_size": 5.3}, "optB88-vdW against rev-vdW-DF2": {"on_each_member's_sign": {"agree": 2, "disagree": 0}, "on_each_pair's_order": {"agree": 1, "disagree": 0}, "mean_difference": -0.01, "mean_absolute_difference_as_percent_of_the_mean_size": 5.6, "mean_absolute_difference_in_changes_between_members_as_percent_of_their_mean_size": 10.5}, "RPBE against rev-vdW-DF2": {"on_each_member's_sign": {"agree": 2, "disagree": 0}, "on_each_pair's_order": {"agree": 1, "disagree": 0}, "mean_difference": -0.035, "mean_absolute_difference_as_percent_of_the_mean_size": 12.0, "mean_absolute_difference_in_changes_between_members_as_percent_of_their_mean_size": 22.4}}}]}